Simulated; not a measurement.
{"series": "Guests put into the same voids of amorphous W₅₀Si₂₀N₃₀, in which only the guest changes", "guest": "Mg", "host": "amorphous W₅₀Si₂₀N₃₀", "what": "One extra Mg atom, put in turn into each cell's roomiest void and the roomiest that lies 4.5 Å or more from that, and the lowest way that was found out of the place in which it comes to rest. That can be the site of a host atom, which it has pushed away. These are single hops, often uphill or with neighbours moving too, and not a path across the film.", "method": "Plane-wave PAW DFT in our DFT code, in neutral cells at the host's own lattice, with a Gaussian smearing of 0.1 eV and no vibrational terms. r²SCAN relaxed the atoms to about 0.025 eV/Å, and ran climbing-image elastic bands to 0.06, at the one k-point (¼, ¼, ¼) and without the program's default test that a top has only one unstable direction. Its energies are single points with a search for lower electronic states, on a shifted 2×2×2 mesh, with a smooth cutoff centred on 510 eV, and are extrapolated to no smearing. PBEsol and RPBE have the same structures, scaled to the host's volume in that functional, with no relaxation or search of their own, so a very low barrier can come out negative. They start from r²SCAN's state, or for a foreign guest from V to Ni afresh, with a moment on it.", "search": "The learned potential PET-MAD-S 1.6 let the guest fall, up to six times, to any lower state that it found within 2 Å or behind a barrier under 0.3 eV. It then pulled it in up to 16 directions until it rested in a well 2 Å or more away, and relaxed up to six of those paths. r²SCAN ran up to four of the lowest. From r²SCAN's start, another learned potential then made bands to up to 32 points around the guest, and r²SCAN ran up to three of the lowest. Where r²SCAN met a lower start, both searches proposed again from there, for up to six rounds in all. r²SCAN's lowest band from the last start that moves the guest 1.8 Å or more is given, with any that ends in a well preferred.", "definitions": "The solution energy is the cell's with the guest, less the host's and that of an atom of the guest's element. Where the host relaxed to a lower state once the guest was taken out, that state is the reference (host_settled_by_eV). The barrier is the path's top over its start, and the top over the element is the sum of those two. Any settling of the glass along the path counts in its top and end. An element's reference is its crystal, relaxed in each functional: hexagonal close-packed Mg. A rate is (kT/h) exp(−barrier/kT), with that prefactor assumed, for a guest that is already at the start. It ignores the hop back, and so is no rate of diffusion. Neighbours lie within 0.45 Å of the sum of the two covalent radii. Charges and volumes are Bader's, and are null where the program warned of unstable basins at or beside the guest, and for Be, whose charges proved erratic. Moments are Hirshfeld's, and in a host that is otherwise no magnet a small one on the cell alone may be an artefact. atoms_near lists those within 3.6 Å of the guest, by their x, y and z from it in Å. band is at the one k-point, and gives each image's distance of the guest from its start in Å, and its energy in eV. Of the other bands, an unfinished one was usually stopped as too high, so its top is no saddle, and one to no well ends under 0.05 eV below its top. band's_warnings are the program's own codes. estimated_change_at_a_relaxed_volume_eV comes from the pressures and the bulk modulus, and isn't included in any value.", "lab_check": "This missed its check. It rests on three loose measurements of Cu's activation energy, with a mark of 25% on average. The last probably includes the energy of solution, and our mean top over the element is 58% under it. We found no value that we could use for amorphous Ta–N, Ta–Si–N, Ti–Si–N, W–N or a carbide. In 32 scored cases in metallic glasses the same barrier was on average 53% off, and too low in all. So these single hops' barriers and rates shouldn't be taken for those of long-range diffusion. No solution energy was checked.", "known_errors": "Sites differ, so in nitrides and carbides a case's mean solution energy has a standard error of about 0.24 eV (34% of its typical size), and its mean barrier one of 0.23 eV (18%). In other hosts those are 0.16 eV (26%) and 0.18 eV (16%). A missed path leaves a barrier too high, and a missed site leaves a solution energy too high and usually its barrier too low. A settling of the glass that no run exposed counts as binding, and leaves a solution energy too low. The later rounds of the search lowered the first round's top by over 0.1 eV in 161 of 791 voids. In 5% of hops the motion across the top is chiefly the host's, so the barrier of the guest's own step may differ. In 15 cases, a search twice as hard from another seed moved 90 solution energies by a mean of 0.24 eV (31% of their mean size): 22 down and 14 up by over 0.1 eV, and at worst by 2.0. It moved 88 barriers by a mean of 0.29 eV (22% of their mean size): 22 down and 24 up by over 0.1 eV, and at worst by 2.5. It moved those 15 cases' mean barriers by a mean of 0.16 eV (12% of their mean size). Going from the one k-point to the mesh moved 1309 barriers of voids and vacancies by a mean of 0.05 eV (5% of their mean size), and a 3×3×3 mesh then moved 16 voids' barriers by a mean of 0.02 eV (1% of their mean size). VASP's r²SCAN, on the same structures, differed from 23 barriers by a mean of 0.005 eV (0.5% of their mean size). The test of a top's order left 13 voids' barriers unchanged, 12 of them in metallic glasses. Three more, in trial cells of nitrides, gave no comparison, as the repeat found a lower start. No larger cell was tried.", "note": "These cells have only 0.4 to 0.9 N beside each Si, against 2.2 to 3.2 in our W–Si–N glasses with more N. So fast a quench may leave too few Si–N bonds, and the effect on these values is untested.", "the_host": {"cells": "3 periodic cells with no surface, chosen from four or five for a low energy and no strong Bragg peak, though so small a cell can be partly ordered or demixed. Learned potentials quenched them from the melt (NEP89, under 1 GPa, at about 8 and 30 K/ps; PET-MAD-S 1.6 at about 200 K/ps), with springs to keep hot anions from pairing. The learned PET-MAD-S 1.6 annealed each briefly and kept whichever of 340 or more local disturbances, swaps of unlike atoms among them, lowered it, and r²SCAN relaxed it to about zero stress. Such a glass can still settle further, and a deposited film can be more porous, less pure or crystalline.", "atoms_in_a_cell": {"N": 33, "Si": 22, "W": 55}, "in_r²SCAN_without_spin": {"density_g_cm3": 13.04, "one_cell's_rough_bulk_modulus_GPa": 250, "states_at_the_Fermi_level_per_eV_and_atom": 0.35, "mean_Bader_charges_e": {"N": -1.6, "Si": 0.22, "W": 0.87}}}, "over_the_voids": {"top_over_the_element_eV": {"count": 6, "r²SCAN's_range": [-0.71], "r²SCAN's_standard_error": 0.57, "methods'_agreement_beyond_0.05_eV": {"on_each_member's_sign": {"agree": 6, "disagree": 0}, "on_each_pair's_order": {"agree": 13, "disagree": 0, "too_close_to_tell": 2}}}}, "voids": [{"cell": 1, "top_over_the_element_eV": {"r²SCAN": 2.76, "PBEsol": 2.65, "RPBE": 2.7}, "in_r²SCAN": {"start's_distance_from_the_void_Å": 0.1, "at_the_start": {"neighbours": {"N": {"count": 3, "shortest_Å": 2.09, "mean_Å": 2.19}, "Si": {"count": 3, "shortest_Å": 2.64, "mean_Å": 2.68}, "W": {"count": 8, "shortest_Å": 2.69, "mean_Å": 2.92}}, "charge_e": 1.65, "volume_Å³": 4.6, "moment_μB": 0.0}, "host_atoms_displaced_over_1_Å_at_the_start": {}, "rise_in_the_cell's_pressure_on_insertion_GPa": 2.08, "estimated_change_at_a_relaxed_volume_eV": {"solution_energy": -0.07, "barrier": -0.04}, "at_the_top": {"neighbours": {"N": {"count": 2, "shortest_Å": 2.03, "mean_Å": 2.05}, "Si": {"count": 2, "shortest_Å": 2.54, "mean_Å": 2.66}, "W": {"count": 7, "shortest_Å": 2.54, "mean_Å": 2.85}}, "charge_e": 1.62, "volume_Å³": 4.6, "moment_μB": 0.0}, "moving_most_across_the_top": "W, 2.8 Å from the guest", "at_the_end": {"neighbours": {"N": {"count": 2, "shortest_Å": 2.08, "mean_Å": 2.11}, "Si": {"count": 2, "shortest_Å": 2.62, "mean_Å": 2.66}, "W": {"count": 8, "shortest_Å": 2.62, "mean_Å": 2.96}}, "charge_e": 1.62, "volume_Å³": 4.8, "moment_μB": 0.0}, "jump_Å": 2.48, "neighbours_left_behind": 7, "other_atoms_that_moved_over_1_Å": ["W 1.6", "Si 1.4"], "band": [[0.0, 0.0], [0.1, 0.21], [0.1, 0.82], [0.2, 1.59], [0.4, 1.76], [1.0, 2.26], [1.6, 2.36], [1.9, 2.52], [2.2, 2.73], [2.4, 2.14], [2.5, 2.03]], "other_bands'_tops_eV": ["2.91 (unfinished)", "3.22 (unfinished)", "3.30 (unfinished)", "3.33 (unfinished)", "2.89 (unfinished)"], "moved_with_spin": false, "rise_in_the_cell's_pressure_from_start_to_top_GPa": 0.46}}, {"cell": 1, "doubts": ["Some of these results are doubtful; see the notes after them."], "top_over_the_element_eV": {"r²SCAN": 1.32, "RPBE": 1.37}, "host_settled_by_eV": {"r²SCAN": 1.08}, "in_r²SCAN": {"start's_distance_from_the_void_Å": 0.2, "at_the_start": {"neighbours": {"N": {"count": 3, "shortest_Å": 1.98, "mean_Å": 2.01}, "Si": {"count": 2, "shortest_Å": 2.53, "mean_Å": 2.65}, "W": {"count": 5, "shortest_Å": 2.67, "mean_Å": 2.87}}, "charge_e": 1.66, "volume_Å³": 4.5, "moment_μB": 0.0}, "host_atoms_displaced_over_1_Å_at_the_start": {"W": 1}, "rise_in_the_cell's_pressure_on_insertion_GPa": 1.8, "estimated_change_at_a_relaxed_volume_eV": {"solution_energy": -0.02, "barrier": 0.01}, "at_the_top": {"neighbours": {"N": {"count": 2, "shortest_Å": 1.95, "mean_Å": 2.06}, "Si": {"count": 3, "shortest_Å": 2.5, "mean_Å": 2.51}, "W": {"count": 4, "shortest_Å": 2.51, "mean_Å": 2.8}}, "charge_e": 1.64, "volume_Å³": 4.7, "moment_μB": 0.0, "atoms_near": "N 0.60 1.53 -1.05; N -1.74 -0.69 1.10; Si 1.39 -0.27 2.06; Si -0.88 2.31 -0.40; W -0.36 -2.30 0.94; Si -1.01 -1.55 -1.70; N 1.53 -2.26 -0.21; W 2.01 1.78 0.55; N 2.81 0.03 -0.22; W 0.24 0.43 -2.85; N -2.57 -0.77 -1.31; W -2.98 0.76 0.07; Si -1.82 1.61 2.05; N -0.85 0.68 3.18"}, "moving_most_across_the_top": "the guest", "at_the_end": {"neighbours": {"N": {"count": 3, "shortest_Å": 1.99, "mean_Å": 2.2}, "Si": {"count": 3, "shortest_Å": 2.42, "mean_Å": 2.5}, "W": {"count": 5, "shortest_Å": 2.63, "mean_Å": 2.89}}, "charge_e": 1.64, "volume_Å³": 4.7, "moment_μB": 0.0}, "jump_Å": 2.26, "neighbours_left_behind": 6, "other_atoms_that_moved_over_1_Å": ["Si 1.3", "W 1.0", "N 1.0"], "band": [[0.0, 0.0], [0.0, 0.29], [0.0, 0.55], [0.6, 1.36], [1.2, 1.99], [1.6, 1.9], [2.3, 1.82]], "other_bands'_tops_eV": ["1.99", "2.32 (unfinished)", "3.11 (unfinished)", "4.62 (unfinished)", "4.64 (unfinished)"], "moved_with_spin": false, "rise_in_the_cell's_pressure_from_start_to_top_GPa": -0.36}, "notes_on_the_results": {"doubts": ["The host settled by 1.1 eV around this guest, so its cell is no longer quite the one that other guests met."]}}, {"cell": 2, "in_r²SCAN": {"start's_distance_from_the_void_Å": 1.5, "at_the_start": {"neighbours": {"N": {"count": 1, "shortest_Å": 2.31, "mean_Å": 2.31}, "Si": {"count": 3, "shortest_Å": 2.62, "mean_Å": 2.66}, "W": {"count": 6, "shortest_Å": 2.72, "mean_Å": 3.02}}, "charge_e": 1.59, "volume_Å³": 5.7, "moment_μB": 0.0}, "host_atoms_displaced_over_1_Å_at_the_start": {"Si": 1}, "rise_in_the_cell's_pressure_on_insertion_GPa": 1.58, "estimated_change_at_a_relaxed_volume_eV": {"solution_energy": -0.05, "barrier": 0.0}, "at_the_top": {"neighbours": {"N": {"count": 4, "shortest_Å": 1.92, "mean_Å": 2.15}, "W": {"count": 8, "shortest_Å": 2.47, "mean_Å": 3.06}}, "charge_e": 1.67, "volume_Å³": 4.8, "moment_μB": 0.0}, "moving_most_across_the_top": "the guest", "at_the_end": {"neighbours": {"N": {"count": 4, "shortest_Å": 2.01, "mean_Å": 2.16}, "W": {"count": 6, "shortest_Å": 2.51, "mean_Å": 3.03}}, "charge_e": 1.68, "volume_Å³": 5.0, "moment_μB": 0.0}, "jump_Å": 3.36, "neighbours_left_behind": 8, "other_atoms_that_moved_over_1_Å": ["W 1.3", "N 1.2", "W 1.1"], "band": [[0.0, 0.0], [0.1, 0.09], [1.2, 0.49], [1.9, 0.87], [2.1, 0.75], [2.0, 0.35], [1.9, 0.22], [2.0, 0.75], [2.8, 1.23], [3.3, 0.76], [3.4, 0.82]], "band's_warnings": ["neb_end_point"], "other_bands'_tops_eV": ["1.52", "1.26 (to no well)", "2.03 (unfinished)", "2.16 (unfinished)"], "moved_with_spin": false, "rise_in_the_cell's_pressure_from_start_to_top_GPa": -0.01}}, {"cell": 2, "doubts": ["Some of these results are doubtful; see the notes after them."], "top_over_the_element_eV": {"r²SCAN": -0.71, "PBEsol": -0.29, "RPBE": -0.73}, "in_r²SCAN": {"start's_distance_from_the_void_Å": 1.0, "at_the_start": {"neighbours": {"N": {"count": 5, "shortest_Å": 2.13, "mean_Å": 2.23}, "Si": {"count": 1, "shortest_Å": 2.82, "mean_Å": 2.82}, "W": {"count": 8, "shortest_Å": 2.92, "mean_Å": 3.17}}, "charge_e": 1.72, "volume_Å³": 4.9, "moment_μB": 0.0}, "host_atoms_displaced_over_1_Å_at_the_start": {"N": 1, "Si": 2, "W": 2}, "rise_in_the_cell's_pressure_on_insertion_GPa": 2.87, "estimated_change_at_a_relaxed_volume_eV": {"solution_energy": -0.16, "barrier": -0.04}, "at_the_top": {"neighbours": {"N": {"count": 5, "shortest_Å": 2.18, "mean_Å": 2.27}, "Si": {"count": 1, "shortest_Å": 2.84, "mean_Å": 2.84}, "W": {"count": 7, "shortest_Å": 2.91, "mean_Å": 3.14}}, "charge_e": 1.73, "volume_Å³": 5.1, "moment_μB": 0.0}, "moving_most_across_the_top": "W, 5.7 Å from the guest", "at_the_end": {"neighbours": {"N": {"count": 4, "shortest_Å": 2.01, "mean_Å": 2.09}, "W": {"count": 7, "shortest_Å": 2.75, "mean_Å": 2.97}}, "charge_e": 1.69, "volume_Å³": 4.8, "moment_μB": 0.0}, "jump_Å": 3.33, "neighbours_left_behind": 11, "other_atoms_that_moved_over_1_Å": ["W 3.0"], "band": [[0.0, 0.0], [0.1, 0.42], [0.3, 0.62], [0.1, 0.6], [0.1, 0.44], [0.1, 0.87], [0.1, -0.07], [0.7, -0.22], [1.7, 0.75], [2.8, 0.58], [3.3, 0.46]], "band's_warnings": ["neb_end_point"], "other_bands'_tops_eV": ["1.41 (unfinished)", "2.31 (unfinished)", "2.32 (unfinished)", "7.28 (unfinished)"], "moved_with_spin": false, "rise_in_the_cell's_pressure_from_start_to_top_GPa": 0.39}, "notes_on_the_results": {"doubts": ["The motion across the top is chiefly that of other atoms, so the barrier of the hopping atom's own step may differ."]}}, {"cell": 3, "top_over_the_element_eV": {"r²SCAN": 2.42, "PBEsol": 2.26, "RPBE": 2.45}, "in_r²SCAN": {"start's_distance_from_the_void_Å": 1.9, "at_the_start": {"neighbours": {"N": {"count": 4, "shortest_Å": 2.03, "mean_Å": 2.15}, "Si": {"count": 1, "shortest_Å": 2.72, "mean_Å": 2.72}, "W": {"count": 7, "shortest_Å": 2.71, "mean_Å": 3.11}}, "charge_e": 1.7, "volume_Å³": 4.8, "moment_μB": 0.0}, "host_atoms_displaced_over_1_Å_at_the_start": {"N": 1, "W": 3}, "rise_in_the_cell's_pressure_on_insertion_GPa": 0.93, "estimated_change_at_a_relaxed_volume_eV": {"solution_energy": -0.02, "barrier": -0.09}, "at_the_top": {"neighbours": {"N": {"count": 3, "shortest_Å": 1.94, "mean_Å": 1.99}, "Si": {"count": 2, "shortest_Å": 2.75, "mean_Å": 2.79}, "W": {"count": 7, "shortest_Å": 2.59, "mean_Å": 3.06}}, "charge_e": 1.68, "volume_Å³": 4.8, "moment_μB": 0.0}, "moving_most_across_the_top": "the guest", "at_the_end": {"neighbours": {"N": {"count": 3, "shortest_Å": 2.05, "mean_Å": 2.2}, "Si": {"count": 2, "shortest_Å": 2.53, "mean_Å": 2.67}, "W": {"count": 7, "shortest_Å": 2.52, "mean_Å": 2.9}}, "charge_e": 1.65, "volume_Å³": 4.7, "moment_μB": 0.0}, "jump_Å": 2.77, "neighbours_left_behind": 7, "other_atoms_that_moved_over_1_Å": ["Si 2.2", "Si 1.7", "N 1.1"], "band": [[0.0, 0.0], [0.0, 0.28], [0.1, 0.76], [0.1, 0.75], [0.2, 0.99], [0.9, 1.51], [1.5, 1.9], [1.9, 1.82], [2.2, 1.53], [2.5, 0.98], [2.8, 0.71]], "other_bands'_tops_eV": ["1.92", "2.77 (unfinished)", "2.79 (unfinished)", "4.94 (unfinished)"], "moved_with_spin": false, "rise_in_the_cell's_pressure_from_start_to_top_GPa": 1.43}}, {"cell": 3, "took_the_site_of_a_host_atom": "Si", "in_r²SCAN": {"start's_distance_from_the_void_Å": 3.6, "at_the_start": {"neighbours": {"N": {"count": 2, "shortest_Å": 2.23, "mean_Å": 2.29}, "Si": {"count": 1, "shortest_Å": 2.84, "mean_Å": 2.84}, "W": {"count": 10, "shortest_Å": 2.64, "mean_Å": 2.97}}, "charge_e": 1.63, "volume_Å³": 5.0, "moment_μB": 0.0}, "host_atoms_displaced_over_1_Å_at_the_start": {"N": 5, "Si": 3, "W": 8}, "rise_in_the_cell's_pressure_on_insertion_GPa": 3.18, "estimated_change_at_a_relaxed_volume_eV": {"solution_energy": -0.2, "barrier": -0.67}, "at_the_top": {"neighbours": {"N": {"count": 1, "shortest_Å": 2.03, "mean_Å": 2.03}, "Si": {"count": 2, "shortest_Å": 2.74, "mean_Å": 2.84}, "W": {"count": 6, "shortest_Å": 2.61, "mean_Å": 2.79}}, "charge_e": 1.59, "volume_Å³": 5.2, "moment_μB": 0.0}, "moving_most_across_the_top": "W, 2.6 Å from the guest", "at_the_end": {"neighbours": {"N": {"count": 3, "shortest_Å": 2.11, "mean_Å": 2.22}, "W": {"count": 8, "shortest_Å": 2.68, "mean_Å": 3.02}}, "charge_e": 1.64, "volume_Å³": 5.2, "moment_μB": 0.0}, "jump_Å": 3.29, "neighbours_left_behind": 8, "other_atoms_that_moved_over_1_Å": ["W 2.7"], "band": [[0.0, 0.0], [0.0, 0.1], [0.2, 0.23], [0.3, 0.37], [0.7, 0.89], [0.9, 2.09], [2.4, 2.9], [2.7, 3.28], [2.9, 2.29], [3.2, 1.93], [3.3, 1.92]], "other_bands'_tops_eV": ["4.34", "2.29 (to no well)", "2.29 (to no well)", "2.64 (to no well)", "3.07 (to no well)", "3.66 (unfinished)"], "moved_with_spin": false, "rise_in_the_cell's_pressure_from_start_to_top_GPa": 3.63}}], "run_times": ["a search for paths on the learned potential PET-MAD-S 1.6 (111 atoms): 4,548 s on 16 vCPUs (AMD EPYC).", "r²SCAN relaxations and elastic bands in our DFT code, for a guest in a void, 24 runs (111 atoms): 24 to 237 s each on one H100.", "searches for saddles and their ends with a learned potential, and not DFT, 12 runs (111 atoms): 39 to 140 s each on one shared H100.", "searches for lower electronic states, and single points in r²SCAN, PBEsol and RPBE, in our DFT code, 7 runs (110 to 111 atoms): 28 to 117 s each on one H100.", "a search for paths on the learned potential PET-MAD-S 1.6, 6 runs (111 atoms): 1,151 to 2,938 s each on 4 vCPUs (AMD EPYC, Intel Xeon).", "r²SCAN relaxation of an element's crystal in our DFT code (2 atoms): 7 s on 8 vCPUs (AMD EPYC).", "PBEsol relaxation of an element's crystal in our DFT code (2 atoms): 6 s on 8 vCPUs (AMD EPYC).", "RPBE relaxation of an element's crystal in our DFT code (2 atoms): 7 s on 8 vCPUs (AMD EPYC).", "searches for lower electronic states, and single points in r²SCAN, PBEsol and RPBE, in our DFT code, 3 runs (110 atoms): 29 to 40 s each on one H200."]}